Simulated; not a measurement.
{"formula": "LaVO4", "space_group": "P2_1/c", "property": "point defect", "of": {"defect": "Mo on V's site"}, "method": {"name": "HSE06 supercell at one k-point, with the atoms held where r²SCAN left them after a search in PBEsol, and corrected for its size", "program": "VASP 6.6.1, with our DFT code for the band gap and the permittivities, and pydefect 0.10.1 for the correction", "known_error": "Twenty donors' levels were 0.13 eV from measured ones on average, but the eight deeper than 0.1 eV were 0.3 off and the worst 1.2."}, "notes": ["Charges from +1 to −1 were calculated, in a supercell of 72 atoms whose images lie 9.9 Å apart. There, at one mean-value k-point, away from Γ, VASP relaxed ten defect structures with PBEsol, and then, with r²SCAN, the best at each charge that the defect held. A relaxation stops, often at its first step in the second functional, once it is predicted to gain under 4 meV more in the first or 8 meV in the second, and that gain is counted. One that runs out of steps may have up to 50 meV left. The size correction (after Kumagai and Oba) uses a static permittivity of 13.4 to 18.7 by axis.", "Only the nearest neighbours are listed, so longer bonds may be left out.", "In such a compound of V, HSE06's gap may be too wide as well as too narrow, and the levels' depths err with it.", "The remaining notes are on the crystal's structure and ground state.", "A real form can lie above another if it is made at high pressure or temperature. DFT can also misrank two forms, as r²SCAN puts rutile above anatase, and hcp Co above bcc.", "In our tests on thirteen oxides of pentavalent V, the gap in r²SCAN was from 13% narrower than the measured one to 30% wider, and more often wider."], "caution": "Some of these results are doubtful; see the notes after them.", "values": {"host_band_gap_eV": 5.15, "transition_levels": [{"charges": "+1/0", "above_valence_band_eV": 4.0, "below_conduction_band_eV": 1.15}]}, "structure": {"cell": {"a": 6.724, "b": 7.29, "c": 8.4, "beta": 125.73}, "sites": [["La", "4e", 0.1756, 0.1564, 0.2781], ["V", "4e", 0.3138, 0.6649, 0.1988], ["O", "4e", 0.1116, 0.6562, 0.6141], ["O", "4e", 0.1814, 0.0016, 0.7541], ["O", "4e", 0.3424, 0.6054, 0.0181], ["O", "4e", 0.391, 0.2202, 0.1183]], "relaxed_in": "r²SCAN", "starting_structure": "a measured one from the Crystallography Open Database"}, "ground_state": {"method": "r²SCAN", "program": "our DFT code", "energy_above_hull_meV_per_atom": 10, "magnetic_order": "none"}, "notes_on_the_results": {"notes": ["VASP then ran HSE06 on two of the defect's structures and on the perfect cell, with the atoms held. Those are the states that were stable in r²SCAN or might become so, with any other spin that lay lowest in PBEsol but that neither of the two could hold, and the hybrid hasn't tested any other charge. The valence-band top is the perfect cell's highest level, moved by r²SCAN's step from its k-point to the true top, and the gap of 5.2 eV is HSE06's by our DFT code.", "As the Fermi level rises through the gap, the defect's charge goes from +1 to 0. (+1/0) lies 4.00 eV above the valence-band top and 1.15 eV below the conduction-band bottom. No negative state was found to be stable in the gap.", "Counting from the valence-band top, the study from r²SCAN's energies, in the same gap, has (+1/0) at 4.04 eV.", "At a charge of +1, it has 4 O at 1.74 to 1.77 Å, where V had 4 O at 1.69 to 1.72 Å. At a charge of 0, with one unpaired electron and 83% of the atoms' spin on one Mo, it has 4 O at 1.81 to 1.84 Å, where V had 4 O at 1.69 to 1.72 Å.", "Where Mo has a partly filled d or f shell, its levels are less sure, since its structures and spins come from semilocal functionals, and a hybrid too can misplace such a shell. At a charge of −1 the extra electrons spread widely from each of the search's usual starting structures that settled in PBEsol, whose conduction band lies too low. So four distorted starting structures were relaxed again at a k-point where that band lies 0.08 eV higher. None gave a settled structure with those electrons localised in the gap. A DX centre isn't ruled out.", "The remaining notes are on the crystal's structure and ground state.", "The crystal lies 10 meV per atom above another structure of this formula, one from the Materials Project in space group I4_1/amd."]}, "run_times": {"this_property": ["Our DFT code, r²SCAN single point (24 atoms, 36 k-points): 26 s on 4 vCPUs (Intel Xeon).", "Our DFT code, HSE06 single point with band energies (24 atoms, 20 k-points, bands at 3 k-points): 2.5 min on 16 vCPUs (AMD EPYC).", "Our DFT code, r²SCAN single point with band energies (24 atoms, 60 k-points, bands at 4 k-points): 11 s on 16 vCPUs (AMD EPYC).", "Our DFT code, r²SCAN DFPT Γ-point phonons, permittivity and Born charges with their ground state (24 atoms, 36 k-points, further k-points of its own for the field's response): 1.7 min on 16 vCPUs (AMD EPYC).", "pydefect, finite-size charge corrections, 11 runs: 2 to 4 s each on 4 vCPUs, summing to 33 s.", "Its runs, timed or not, include those on the perfect crystal, and the semilocal search for the defect's structures."]}}